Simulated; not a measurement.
{"formula": "Rb4CoBr6", "space_group": "Cc", "property": "Bader charges", "method": {"name": "r²SCAN+U+rVV10 (U = 2.3 eV on Co), with Bader's analysis of the density", "program": "our DFT code", "known_error": "In our tests on over 100 crystals, our DFT code's and VASP's mean charges of an element differed by 0.01 e in the median, and by about 0.3 e at most, in perchlorates, where our DFT code's match a calculation with all the electrons."}, "notes": ["Sites are numbered by element in the order of the structure's list, and are given only where an element's atoms differ by 0.05 e or more.", "A Bader charge is not an oxidation state: in a salt it's usually smaller, and in an alloy it also counts how the atoms share the space.", "Our own script averages the atoms' charges, and gives any maximum of the density on a bond between two like atoms of a non-metal or metalloid to those atoms.", "The remaining notes are on the crystal's structure and ground state.", "In our tests on five chlorides and bromides, the gap in r²SCAN with a U was up to 1.5 eV too narrow.", "r²SCAN+U+rVV10 can choose the wrong magnetic order, or give one to a crystal that really has none."], "caution": "The crystal's structure or ground state is in some doubt; see the notes after the results.", "values": {"mean_charges_e": {"Rb": 0.85, "Co": 1.07, "Br": -0.74}, "charges_of_unlike_sites_e": {"Br1": -0.83, "Br2": -0.71, "Br3": -0.68, "Br4": -0.67, "Br5": -0.84, "Br6": -0.71}, "mean_basin_volumes_Å3": {"Rb": 29.3, "Co": 14.2, "Br": 44.5}}, "structure": {"cell": {"a": 14.291, "b": 6.979, "c": 16.544, "beta": 100.48}, "sites": [["Rb", "4a", 0, 0.2061, 0], ["Rb", "4a", -0.0222, 0.1997, 0.3171], ["Rb", "4a", 0.1504, 0.2765, 0.7109], ["Rb", "4a", 0.323, 0.2151, 0.0767], ["Co", "4a", 0.2694, 0.2192, 0.3177], ["Br", "4a", 0.0293, 0.3035, 0.5189], ["Br", "4a", 0.15, 0.229, 0.191], ["Br", "4a", 0.1987, -0.01, 0.3966], ["Br", "4a", 0.2831, 0.515, 0.3899], ["Br", "4a", 0.3467, 0.2912, 0.6294], ["Br", "4a", 0.4303, 0.1776, 0.2888]], "relaxed_in": "r²SCAN+U+rVV10 (U = 2.3 eV on Co)", "starting_structure": "a calculated one from the Alexandria database"}, "ground_state": {"method": "r²SCAN+U+rVV10", "program": "our DFT code", "energy_above_hull_meV_per_atom": 54, "magnetic_order": "antiferromagnetic"}, "notes_on_the_results": {"notes": ["The remaining notes are on the crystal's structure and ground state.", "The crystal's relaxation moved far from the starting structure."]}, "run_times": {"this_property": ["Our DFT code, r²SCAN+U+rVV10 single point with Bader charges (44 atoms, 36 k-points, spin-polarised): 9.6 min on 16 vCPUs (Intel Xeon)."]}}